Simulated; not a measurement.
{"formula": "Cs2GeOSeS", "space_group": "C2/m", "property": "refractive index and optical absorption", "method": {"name": "r²SCAN+rVV10 by independent particles, moved to HSE06's gap, without excitons, local fields, phonons or spin–orbit coupling", "program": "dft", "known_error": "In our tests on 54 crystals with direct gaps over 1.2 eV, it missed the refractive index measured below the gap by 3% on average, while Abbe numbers were about a quarter too high, and absorption near the edge was often only half the measured."}, "notes": ["The onsets share the error of HSE06's gap. In our tests on 150 semiconductors to which it gave 1 to 4 eV, HSE06 missed the measured gap by 0.3 eV on average, and was up to about 1 eV too narrow in ionic ones.", "The remaining notes are on the crystal's structure and ground state.", "The gap in r²SCAN+rVV10 is typically 20 to 30% too narrow, by our tests."], "structure": {"cell": {"a": 14.489, "b": 7.071, "c": 10.022, "beta": 131.46}, "sites": [["Cs", "4i", 0.0652, 0, 0.2963], ["Cs", "4i", 0.3079, 0, 0.2044], ["Ge", "4i", 0.3936, 0, 0.8321], ["O", "4g", 0, 0.3195, 0], ["Se", "4i", 0.2071, 0, 0.7611], ["S", "4i", 0.3891, 0, 0.6132]], "relaxed_in": "r²SCAN+rVV10", "starting_structure": "a calculated one from the Open Quantum Materials Database"}, "values": {"refractive_index_at_long_wavelengths": 1.88, "electronic_permittivity": 3.55, "refractive_index_at_589_nm": 1.94, "refractive_index_at_589_nm_by_polarisation": {"along b": 1.82, "at 52° from c": 1.92, "at 11° from a": 2.07}, "birefringence_at_long_wavelengths": 0.219, "birefringence_at_589_nm": 0.258, "abbe_number": 22, "onset_of_direct_absorption_at_1_per_μm_eV": 3.91, "onset_above_band_gap_eV": 0.3, "onset_of_direct_absorption_at_10_per_μm_eV": 4.52, "direct_absorption_at_589_nm_per_μm": 0, "efficiency_of_an_ideal_solar_cell_0.5_μm_thick_by_direct_absorption_percent": 0.1}, "ground_state": {"method": "r²SCAN+rVV10", "program": "dft", "energy_above_hull_meV_per_atom": 16, "magnetic_order": "none"}, "notes_on_the_results": {"notes": ["Every transition is moved up by 0.65 eV, which makes the least direct gap 3.61 eV, as in HSE06. That is also its band gap.", "The transition across r²SCAN+rVV10's least direct gap, at Γ, is forbidden or nearly so: its Kane energy 2|p|²/m is under 0.01 eV. The first transition at that point whose mean Kane energy is 1 eV or more lies 0.49 eV higher.", "Some polarisation reaches 1 per μm at 3.81 eV, and at 4.30 eV all of them do, a spread of 0.48 eV. The first polarisation lies at 9° from c and the last along b, 90° apart.", "Up to 11 eV, the mean ε₂, smoothed by 0.1 eV, has peaks of 4.5 at 5.6 eV, 6.2 at 7.3 eV and 4.3 at 8.4 eV."]}, "run_times": {"this_property": ["HSE06 single point with band energies (12 atoms, 36 k-points, bands at 3 k-points): 27 s on 16 vCPUs (AMD EPYC).", "r²SCAN+rVV10 single point with independent-particle optics (12 atoms, 45 k-points, 127 bands, k·p interpolation between the k-points): 63 s on 4 vCPUs (AMD EPYC).", "r²SCAN+rVV10 single point with independent-particle optics (12 atoms, 45 k-points, 1 k-point for the optics, 28 empty bands): 35 s on 4 vCPUs (AMD EPYC).", "Together these used 14 vCPU-minutes."]}}